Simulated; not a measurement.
{"title": "HF breaking the last Ge–Ge back bond of (*Ge)GeF₃, with NH₃ as the proton's relay, on Ge(100)-(2×1), with one H on each dimer atom (after 2 HF)", "sort": "cleavage of the last back bond", "process": "chemical etching, by neutral molecules or atoms in a vacuum, with no ions, light or solvent", "equation": "(*Ge)GeF₃ + HF(g) + NH₃(g) → *GeH + GeF₄(g) + NH₃(g)", "notation": "A star marks an atom that is bound to the rest of the solid, a dot a dangling bond, and (g) one molecule or atom in the gas.", "surface": "Ge(100)-(2×1), with one H on each dimer atom. On the reacting Ge atom, F took the place of H. The surface had already been through (*Ge)₂(*GeH)GeF + HF(g) → (*Ge)₂GeF₂ + *GeH₂. Then came (*Ge)₂GeF₂ + HF(g) → (*Ge)GeF₃ + *GeH. Each earlier step gave the lowest such product that a search found, whatever its barrier.", "molecules": ["HF, hydrogen fluoride", "NH₃, ammonia"], "series": [{"series": "A molecule breaks one of a surface atom's bonds (the etchant: HF; the surface: Ge(100)-(2×1), with one H on each dimer atom; the site: 1; the bond: to *Ge (a back bond); the atom's end groups: F₃; the atom's bonds to the solid: 1; the earlier steps: 2 × HF)", "what_changes": "the proton's relay", "here": "NH₃"}, {"series": "A molecule breaks one of a surface atom's bonds (the etchant: HF; the proton's relay: NH₃; the atom's end groups: F₃; the atom's bonds to the solid: 1; the earlier steps: 2 × HF; the kind of bond: one to the solid)", "what_changes": "the surface and its site", "here": "Ge(100)-(2×1), with one H on each dimer atom; site 1; (*Ge)GeF₃; bond to *Ge (a back bond)"}, {"series": "A molecule breaks one of a surface atom's bonds (the etchant: HF; the proton's relay: NH₃; the surface: Ge(100)-(2×1), with one H on each dimer atom; the site: 1; the atom's end groups at first: F; the kind of bond: one to the solid; the earlier steps' gas: HF)", "what_changes": "the number of earlier steps on that atom, and where an atom has unlike bonds the one that breaks", "here": "2, (*Ge)GeF₃, bond to *Ge (a back bond)"}], "method": {"slab": "The slab was cut from the bulk crystal, with 7 atomic layers and an H-capped back. The lowest 2 layers and their H are held. For this record DFT relaxed all but the 32 held atoms of the slab's 84 (Ge₅₆H₂₅F₃), in a periodic cell of 11.31 by 11.31 Å at 90° (1.28 nm²) that is 27.5 Å high. The cell's sides and the held atoms' places were set beforehand, with our DFT code, another plane-wave PAW code.", "dft": "Plane-wave PAW DFT in VASP 6.6.1, with a cutoff of 500 eV, a 2×2 mesh of k-points shifted from Γ by 0.5 and 0.5 of a step, Gaussian smearing of 0.01 eV and a dipole correction. Each gas is one molecule in a box, at the same cutoff. The PAW datasets are VASP's F_GW_new, Ge_GW, Ge_d, H_GW and N_GW_new, whose projectors are applied in real space on slabs. Of an element's two, the one with the d shell as valence is for its atoms in the bonds that the search named, those that leave, those bound to N, O or F before the step, and a gas's. Structures were converged on r²SCAN+rVV10's own forces, to 0.045 eV/Å unless a doubt says otherwise, by our optimiser, in which a learned potential only chooses the next point. Each energy is then a single point from a fresh start, with its total moment held at a whole number. Where a closed shell on a slab had orbitals that polarise easily, or a narrow gap, a start with opposed moments was tried too, and a triplet if that won, if the gap was narrow or, in r²SCAN+rVV10, if one atom had filled and empty levels close together. A molecule with a small gap was tried at other total moments. Other methods began from r²SCAN+rVV10's moments, and on a slab kept an open shell's total. The lowest state is given, and that search can miss a lower one. The values in HSE06-D3(BJ), rev-vdW-DF2 and RPBE are such single points on r²SCAN+rVV10's structures, and not those methods' own minima or saddles. RPBE has no dispersion term, so can put a state that dispersion binds, as it does a large adsorbed molecule, far too high. Short launches in RPBE start each run, seed its spins, and print the charges of r²SCAN+rVV10's orbitals, which they then hold still. Their energies and forces, of which VASP can warn, aren't used. HSE06's exact exchange is on VASP's coarser grid (PRECFOCK = Fast), which by an estimate puts about 1% of such cases off by 0.02 to 0.05 eV, or over 10% of a small value.", "search": "Paths were searched with the potential PET-MAD (PET-MAD-S 1.6, learned from r²SCAN without spin), with D3(BJ) added. From 1 choice of reacting atoms it relaxed 151 poses with the bonds half made, tried to climb from 2 of them to saddles, and drove the bonds from 16 other starts, and found 3 paths, repeats included. 4 of the lowest paths were then tried in DFT. The record gives one that runs downhill from the gas if there is one, and otherwise the lowest, preferring those without side reactions. Each saddle has a negative curvature in DFT, and was followed down on both sides. A lower path, or another reaction altogether, may exist. Any barrier between the gas and the path's start wasn't searched for in DFT. Beside those counts, a second search from 21 new starts, with another learned potential, offered DFT two further paths. The path that is given came from it. The lowest product was also sought by a second search, from new starts.", "zero_point_terms": "They are harmonic, from the vibrations of 15 atoms at and around the reacting bonds, with all the others held. DFT's are from central differences of 0.03 Å, which soften the turning of an X–H, so that a free H₂'s or HF's reads up to about 200i cm⁻¹. "}, "known_errors": ["Where 17 saddles from the same search were set against experiments, mostly for small molecules on silicon and metals, r²SCAN+rVV10's energy from the gas was off by 0.38 eV on average (70% of their mean size), and too low in 16. Against seven measured activation energies of eliminations from silanes, halodisilanes and germanes in the gas, r²SCAN+rVV10 with zero-point terms was off by 0.18 eV on average (8%), and missed our mark on the changes between like reactions (0.28 eV off, or about 100% of their mean size). On those molecules ωB97M-V (7%) and CCSD(T) (5%) met our marks. The highest step of one atom's removal didn't predict the measured activation energies of eight whole etches of Si and SiO₂, and missed our mark. Three of those, all by halogens or their atoms, had a stage for which no path to a stable product was found, and the other five were off by 0.8 eV on average (about 80%). These checks, and any counts of repeated searches, are from calculations in our DFT code, another code. The quickest 26 of 28 steps that were searched afresh in both codes had the same sort of outcome, though in one a search found only a part of the path. Their r²SCAN+rVV10 barriers and other energies differed by a mean 0.018 eV (under 2%), and by at most 0.05 eV but for two reaction energies (0.13 and 0.28 eV), whose searches probably found different products. The other 2 weren't compared.", "In a random 44 steps with a whole barrier, a harder search from another seed moved that by a mean 0.04 eV (3%), and lowered no highest saddle by over 0.05 eV, but in two it found only a barrier 0.3 or 0.5 eV (5 or 48%) higher. Of eight with a partial or stray path, it lowered one by 1.05 eV (75% of those barriers' mean). Of 11 with no barrier, it gave a saddle in one. ", "Energies are electronic ones, extrapolated to no smearing, with no zero-point, thermal or entropy terms and no spin–orbit coupling. They hold for this slab and coverage, and the slab's size wasn't varied for this case.", "A surface that earlier steps prepared may not be in its lowest form. ", "The earlier steps leave the group in a pit, where its neighbours' new atoms can press on it, and its leaving relieves that strain. "], "doubts": ["Some of these results are doubtful; see the notes after them."], "reacting_bonds": {"mechanism_searched": "The reacting Ge atom gains F, and the Ge atom from which it parts gains H. The proton goes by way of NH₃, which takes it and gives up one of its own.", "site_and_mechanism": "by a relay", "bonds_to_form": ["Ge49–F85", "N87–H86", "Ge41–H88"], "bonds_to_break": ["F85–H86", "N87–H88", "Ge49–Ge41"]}, "outcome": "Two saddles were found on the path. The step's largest rise is from the path's start to the products apart.", "values": [{"quantity": "barrier, for a part of the step", "definition": "The energy of saddle 2 less that of the path's start. It's the path's largest rise from a minimum to a later saddle. Each method takes its own largest such value, among the sound states that it calculated, so in RPBE it's from intermediate 1 to saddle 2.", "eV": {"r²SCAN+rVV10": 1.59, "HSE06-D3(BJ)": 1.59, "rev-vdW-DF2": 1.54, "RPBE": 1.05}, "agreement": "The slab's 3 methods with dispersion span 0.05 eV, or 3% of r²SCAN+rVV10's value.", "zero_point_term_to_add_eV": {"r²SCAN+rVV10": -0.11}}, {"quantity": "saddle's energy from the gas, for a part of the step", "definition": "The energy of saddle 2 less that of the reactants apart. It's negative where the saddle lies below the gas's level.", "eV": {"r²SCAN+rVV10": 0.33, "HSE06-D3(BJ)": 0.51, "rev-vdW-DF2": 0.37, "RPBE": 0.73}, "agreement": "The slab's 3 methods with dispersion agree on the sign, and span 0.18 eV, or 55% of r²SCAN+rVV10's value. RPBE, without dispersion, has the same sign as r²SCAN+rVV10.", "zero_point_term_to_add_eV": {"r²SCAN+rVV10": 0.03}}, {"quantity": "reverse barrier, for a part of the step", "definition": "The energy of saddle 1 less that of intermediate 1. It's the largest such rise on the way back from the path's end. Each method takes its own largest such value, among the sound states that it calculated, so in HSE06-D3(BJ) and RPBE it's from the path's end to saddle 2.", "eV": {"r²SCAN+rVV10": 0.53, "HSE06-D3(BJ)": 0.57, "rev-vdW-DF2": 0.49, "RPBE": 0.45}, "agreement": "The slab's 3 methods with dispersion span 0.08 eV, or 15% of r²SCAN+rVV10's value.", "zero_point_term_to_add_eV": {"r²SCAN+rVV10": -0.04}}, {"quantity": "largest rise", "definition": "Each method's own largest rise from one state to a later one, between the reactants and the products, among the states that it calculated. In r²SCAN+rVV10 it's from the path's start to the products apart.", "eV": {"r²SCAN+rVV10": 1.73, "HSE06-D3(BJ)": 1.62, "rev-vdW-DF2": 1.74, "RPBE": 1.05}, "agreement": "The slab's 3 methods with dispersion span 0.12 eV, or 7% of r²SCAN+rVV10's value.", "zero_point_term_to_add_eV": {"r²SCAN+rVV10": -0.15}}, {"quantity": "adsorption energy", "definition": "The energy of the path's start less that of the reactants apart. It's negative where the gas binds, before it reacts. Only places near the reacting sites were searched.", "eV": {"r²SCAN+rVV10": -1.26, "HSE06-D3(BJ)": -1.08, "rev-vdW-DF2": -1.17, "RPBE": -0.29}, "agreement": "The slab's 3 methods with dispersion agree on the sign, and span 0.18 eV, or 14% of r²SCAN+rVV10's value. RPBE, without dispersion, has the same sign as r²SCAN+rVV10.", "zero_point_term_to_add_eV": {"r²SCAN+rVV10": 0.14}}, {"quantity": "reaction energy", "definition": "The energy of the products apart less that of the reactants apart. It's negative where the step releases energy. The surface after was relaxed from this path's end, and may not be in its lowest form.", "eV": {"r²SCAN+rVV10": 0.47, "HSE06-D3(BJ)": 0.54, "rev-vdW-DF2": 0.58, "RPBE": -0.04}, "agreement": "The slab's 3 methods with dispersion agree on the sign, and span 0.11 eV, or 23% of r²SCAN+rVV10's value. RPBE, without dispersion, has the opposite sign to r²SCAN+rVV10.", "zero_point_term_to_add_eV": {"r²SCAN+rVV10": 0.0}}, {"quantity": "reaction energy before anything leaves", "definition": "The energy of the path's end less that of the reactants apart.", "eV": {"r²SCAN+rVV10": -0.13, "HSE06-D3(BJ)": -0.06, "rev-vdW-DF2": 0.06, "RPBE": 0.28}, "agreement": "The slab's 3 methods with dispersion disagree on the sign, and span 0.19 eV, or 146% of r²SCAN+rVV10's value. RPBE, without dispersion, has the opposite sign to r²SCAN+rVV10.", "zero_point_term_to_add_eV": {"r²SCAN+rVV10": 0.06}}, {"quantity": "desorption energy of what leaves", "definition": "The energy of the products apart less that of the path's end. It includes the surface's relaxation afterwards, and no barrier to it was searched for.", "eV": {"r²SCAN+rVV10": 0.61, "HSE06-D3(BJ)": 0.59, "rev-vdW-DF2": 0.52, "RPBE": -0.32}, "agreement": "The slab's 3 methods with dispersion agree on the sign, and span 0.09 eV, or 15% of r²SCAN+rVV10's value. RPBE, without dispersion, has the opposite sign to r²SCAN+rVV10.", "zero_point_term_to_add_eV": {"r²SCAN+rVV10": -0.06}}], "notes": ["Where two minima follow each other on the path, the saddle between them wasn't located. They can differ in conformation or in bonding.", "A separate search over sites and conformers found no product of this equation alone that lies more than 0.05 eV below this path's.", "No rate is given, since the barrier or the vibrations that were calculated don't support one."], "states": {"about": "All of these are r²SCAN+rVV10's, unless a key names another method. An atom's number is its place in the cell, and a bonded neighbour is any atom within about 1.3 times the sum of the covalent radii, which at a saddle can be a mere contact. Energies count from the surface before the step, with any arriving gas far away. An imaginary wavenumber is from DFT's curvature along a direction that the optimiser's model gave, so its size is roughly a lower limit. Stiff vibrations are the harmonic ones above 1300 cm⁻¹, of the atoms around the reacting bonds alone. A slab's gap and edges are those of the whole thin slab at its k-points, surface states and underside included, so they aren't the material's own. Those points omit Γ, so they can overstate even the slab's gap, and serve only to compare states. Where a molecule has no bound empty level, its LUMO is a state of its box. The dipole is the whole cell's, and is positive where its positive end is on top. Bader's charges are left out where their basins were doubtful, and on a slab with covalent bonds between like atoms, where their signs can mislead. Hirshfeld's are on another scale, and are usually several times smaller. ", "in_order": [{"state": "the surface before the step", "is": "a minimum", "lengths_Å": {"Ge49–Ge41": 2.44}, "stiff_vibrations_per_cm": [2106], "bonded_neighbours_Å": {"Ge41": "Ge49 2.44, Ge56 2.45, Ge33 2.47, Ge36 2.47", "Ge49": "F81 1.73, F80 1.75, F83 1.75, Ge41 2.44"}, "hirshfeld_charges_e": {"Ge41": 0.02, "Ge49": 0.47}, "gap_eV": {"r²SCAN+rVV10": 1.48, "HSE06-D3(BJ)": 1.85}, "band_edges_from_the_vacuum_eV": {"r²SCAN+rVV10": {"highest_filled": -5.47, "lowest_empty": -3.99}, "HSE06-D3(BJ)": {"highest_filled": -5.67, "lowest_empty": -3.82}}, "dipole_e_Å": -0.4}, {"state": "the first arriving gas", "is": "a molecule of HF", "lengths_Å": {"F85–H86": 0.92}, "stiff_vibrations_per_cm": [4055], "bonded_neighbours_Å": {"F85": "H86 0.92", "H86": "F85 0.92"}, "hirshfeld_charges_e": {"F85": -0.22, "H86": 0.22}, "homo_lumo_gap_eV": {"r²SCAN+rVV10": 9.72, "HSE06-D3(BJ)": 10.73}}, {"state": "the second arriving gas", "is": "a molecule of NH₃", "lengths_Å": {"N87–H88": 1.01}, "stiff_vibrations_per_cm": [1663, 1665, 3449, 3570, 3574], "bonded_neighbours_Å": {"N87": "H89 1.01, H88 1.01, H90 1.01", "H88": "N87 1.01"}, "hirshfeld_charges_e": {"N87": -0.3, "H88": 0.1}, "homo_lumo_gap_eV": {"r²SCAN+rVV10": 6.21, "HSE06-D3(BJ)": 6.75}}, {"state": "the path's start", "is": "a minimum", "energy_eV": -1.26, "lengths_Å": {"Ge49–F85": 4.97, "N87–H86": 1.38, "Ge41–H88": 5.82, "F85–H86": 1.07, "N87–H88": 1.02, "Ge49–Ge41": 2.46}, "bonded_neighbours_Å": {"Ge41": "Ge56 2.44, Ge49 2.46, Ge36 2.47, Ge33 2.48", "Ge49": "F80 1.75, F81 1.76, F83 1.76, Ge41 2.46", "F85": "H86 1.07", "H86": "F85 1.07", "N87": "H90 1.01, H88 1.02, H89 1.02", "H88": "N87 1.02"}, "hirshfeld_charges_e": {"Ge41": 0.03, "Ge49": 0.46, "F85": -0.23, "H86": 0.09, "N87": -0.16, "H88": 0.12}, "gap_eV": {"r²SCAN+rVV10": 1.47, "HSE06-D3(BJ)": 1.84}, "dipole_e_Å": 0.07}, {"state": "saddle 1", "is": "a saddle", "energy_eV": -0.72, "lengths_Å": {"Ge49–F85": 2.58, "N87–H86": 1.47, "Ge41–H88": 5.33, "F85–H86": 1.02, "N87–H88": 1.02, "Ge49–Ge41": 2.43}, "angles_deg": {"H86–F85–Ge49": 96, "Ge41–Ge49–F85": 166, "F85–H86–N87": 170, "H88–N87–H86": 102, "N87–H88–Ge41": 113, "Ge49–Ge41–H88": 25}, "stiff_vibrations_per_cm": [1635, 1662, 2095, 2305, 3445, 3559, 3594], "bonded_neighbours_Å": {"Ge41": "Ge49 2.43, Ge56 2.44, Ge36 2.46, Ge33 2.46", "Ge49": "F80 1.76, F81 1.77, F83 1.77, Ge41 2.43", "F85": "H86 1.02", "H86": "F85 1.02", "N87": "H90 1.01, H89 1.01, H88 1.02", "H88": "N87 1.02"}, "hirshfeld_charges_e": {"Ge41": 0.01, "Ge49": 0.47, "F85": -0.24, "H86": 0.1, "N87": -0.18, "H88": 0.12}, "gap_eV": {"r²SCAN+rVV10": 1.48, "HSE06-D3(BJ)": 1.85}, "dipole_e_Å": 0.35}, {"state": "intermediate 1", "is": "a minimum", "energy_eV": -1.25, "lengths_Å": {"Ge49–F85": 1.77, "N87–H86": 1.02, "Ge41–H88": 4.96, "F85–H86": 2.29, "N87–H88": 1.02, "Ge49–Ge41": 2.45}, "bonded_neighbours_Å": {"Ge41": "Ge56 2.44, Ge49 2.45, Ge33 2.47, Ge36 2.47", "Ge49": "F85 1.77, F80 1.78, F83 1.79, F81 2.13, Ge41 2.45", "F85": "Ge49 1.77", "H86": "N87 1.02", "N87": "H90 1.01, H86 1.02, H88 1.02, H89 1.14", "H88": "N87 1.02"}, "hirshfeld_charges_e": {"Ge41": 0.03, "Ge49": 0.44, "F85": -0.24, "H86": 0.16, "N87": -0.1, "H88": 0.15}, "gap_eV": {"r²SCAN+rVV10": 1.5, "HSE06-D3(BJ)": 1.87}, "dipole_e_Å": 0.79}, {"state": "intermediate 2", "is": "a minimum", "energy_eV": 0.05, "lengths_Å": {"Ge49–F85": 1.79, "N87–H86": 1.03, "Ge41–H88": 2.36, "F85–H86": 1.77, "N87–H88": 1.06, "Ge49–Ge41": 6.59}, "other_bonds_since_the_reactants": "Ge49–H74 formed"}, {"state": "saddle 2", "is": "a saddle", "energy_eV": 0.33, "lengths_Å": {"Ge49–F85": 1.74, "N87–H86": 1.02, "Ge41–H88": 1.77, "F85–H86": 2.06, "N87–H88": 1.42, "Ge49–Ge41": 6.87}, "angles_deg": {"H86–F85–Ge49": 132, "Ge41–Ge49–F85": 95, "F85–H86–N87": 166, "H88–N87–H86": 111, "N87–H88–Ge41": 169, "Ge49–Ge41–H88": 88}, "imaginary_wavenumber_per_cm": 833, "stiff_vibrations_per_cm": [1629, 1641, 2053, 3405, 3525, 3562], "bonded_neighbours_Å": {"Ge41": "H88 1.77, Ge56 2.45, Ge36 2.48, Ge33 2.48", "Ge49": "F83 1.72, F80 1.72, F81 1.72, F85 1.74, H74 1.88", "F85": "Ge49 1.74", "H86": "N87 1.02", "N87": "H90 1.02, H89 1.02, H86 1.02", "H88": "Ge41 1.77"}, "hirshfeld_charges_e": {"Ge41": -0.02, "Ge49": 0.66, "F85": -0.18, "H86": 0.12, "N87": -0.14, "H88": 0.02}, "gap_eV": {"r²SCAN+rVV10": 1.31, "HSE06-D3(BJ)": 1.76}, "dipole_e_Å": -0.06, "other_bonds_since_the_reactants": "Ge49–H74 formed"}, {"state": "the path's end", "is": "a minimum", "energy_eV": -0.13, "lengths_Å": {"Ge49–F85": 1.7, "N87–H86": 1.02, "Ge41–H88": 1.53, "F85–H86": 3.01, "N87–H88": 2.82, "Ge49–Ge41": 7.33}, "stiff_vibrations_per_cm": [1642, 1651, 2071, 2078, 3422, 3544, 3552], "bonded_neighbours_Å": {"Ge41": "H88 1.53, Ge56 2.42, Ge36 2.44, Ge33 2.45", "Ge49": "F83 1.70, F81 1.70, F80 1.70, F85 1.70", "F85": "Ge49 1.70", "H86": "N87 1.02", "N87": "H90 1.02, H89 1.02, H86 1.02", "H88": "Ge41 1.53"}, "hirshfeld_charges_e": {"Ge41": 0.05, "Ge49": 0.74, "F85": -0.17, "H86": 0.09, "N87": -0.26, "H88": -0.06}, "gap_eV": {"r²SCAN+rVV10": 1.5, "HSE06-D3(BJ)": 1.87}, "dipole_e_Å": 0.0}, {"state": "the surface after the step", "is": "a minimum", "lengths_Å": {"Ge41–H88": 1.54}, "stiff_vibrations_per_cm": [2058, 2084], "bonded_neighbours_Å": {"Ge41": "H88 1.54, Ge56 2.43, Ge36 2.44, Ge33 2.46", "H88": "Ge41 1.54"}, "hirshfeld_charges_e": {"Ge41": 0.05, "H88": -0.06}, "gap_eV": {"r²SCAN+rVV10": 1.5, "HSE06-D3(BJ)": 1.88}, "band_edges_from_the_vacuum_eV": {"r²SCAN+rVV10": {"highest_filled": -4.94, "lowest_empty": -3.44}, "HSE06-D3(BJ)": {"highest_filled": -5.14, "lowest_empty": -3.26}}, "dipole_e_Å": -0.02}, {"state": "the first leaving gas", "is": "a molecule of GeF₄", "lengths_Å": {"Ge49–F85": 1.69}, "bonded_neighbours_Å": {"Ge49": "F80 1.69, F85 1.69, F81 1.69, F83 1.69", "F85": "Ge49 1.69"}, "hirshfeld_charges_e": {"Ge49": 0.79, "F85": -0.2}, "homo_lumo_gap_eV": {"r²SCAN+rVV10": 8.15, "HSE06-D3(BJ)": 9.75}}, {"state": "the second leaving gas", "is": "a molecule of NH₃", "lengths_Å": {"N87–H86": 1.01}, "stiff_vibrations_per_cm": [1662, 1664, 3448, 3569, 3573], "bonded_neighbours_Å": {"H86": "N87 1.01", "N87": "H86 1.01, H89 1.01, H90 1.01"}, "hirshfeld_charges_e": {"H86": 0.1, "N87": -0.3}, "homo_lumo_gap_eV": {"r²SCAN+rVV10": 6.21, "HSE06-D3(BJ)": 6.76}}]}, "structures": {"about": "Positions in Å of the reacting groups and the atoms that hold them, with the vacuum along +z. The minima and saddles are r²SCAN+rVV10's. The slab is periodic in its plane, so two bonded atoms may be printed a cell apart.", "the path's start": "Ge33 2.76 5.69 12.67; Ge36 5.75 2.89 12.56; Ge41 4.12 4.08 13.97; Ge49 4.63 5.53 15.89; Ge56 3.24 2.21 15.27; H74 5.35 11.57 16.80; F80 3.21 5.43 16.92; F81 5.85 5.56 17.15; F83 4.53 7.26 15.58; F85 7.04 9.87 15.63; H86 6.58 9.36 16.46; N87 5.96 8.71 17.50; H88 4.95 8.74 17.36; H89 6.21 7.72 17.53; H90 6.17 9.12 18.40", "saddle 1": "Ge33 2.75 5.66 12.68; Ge36 5.74 2.89 12.57; Ge41 4.13 4.09 13.99; Ge49 4.80 5.52 15.84; Ge56 3.28 2.21 15.28; H74 5.47 11.45 16.75; F80 3.53 5.47 17.06; F81 6.01 4.72 16.86; F83 4.44 7.17 15.31; F85 5.92 7.25 17.38; H86 5.73 6.77 18.26; N87 5.29 5.91 19.37; H88 4.35 5.64 19.09; H89 5.86 5.07 19.35; H90 5.26 6.27 20.32", "saddle 2": "Ge33 2.84 5.59 12.73; Ge36 5.67 2.93 12.60; Ge41 4.34 4.28 14.20; Ge49 6.21 10.02 17.75; Ge56 3.31 2.32 15.25; H74 5.44 11.33 16.64; F80 7.63 10.92 17.42; F81 6.86 8.84 18.82; F83 4.99 10.65 18.79; F85 5.70 8.89 16.53; H86 4.95 6.98 16.67; N87 4.79 5.98 16.85; H88 4.74 5.25 15.63; H89 5.55 5.64 17.42; H90 3.92 5.87 17.35", "the path's end": "Ge33 2.81 5.66 12.71; Ge36 5.69 2.86 12.51; Ge41 4.24 4.14 14.00; Ge49 6.75 9.71 18.04; Ge56 3.32 2.28 15.26; H74 5.41 11.50 16.72; F80 7.86 10.78 17.33; F81 7.59 8.65 19.06; F83 5.66 10.55 19.03; F85 5.90 8.78 16.89; H86 3.95 6.50 16.69; N87 3.17 5.85 16.71; H88 5.16 4.92 14.95; H89 3.52 4.99 17.12; H90 2.49 6.23 17.36"}, "notes_on_the_results": {"doubts": ["Ge49–Ge41 parted between intermediate 1 and intermediate 2, where no saddle was located, so the saddles given are those of other parts of the step.", "Intermediate 2 lies 1.29 eV above intermediate 1. No path up to it was converged, so a higher saddle may lie there."]}, "run_times": ["r²SCAN+rVV10 relaxation in VASP, with the learned potential PET-MAD choosing the steps, 2 runs (80 atoms): 592 to 1,273 s each on 16 vCPUs (AMD EPYC).", "r²SCAN+rVV10 single point in VASP, after a rough start in RPBE, 22 runs (80 to 90 atoms): 241 to 1,108 s each on 32 vCPUs (AMD EPYC, Intel Xeon).", "search for the lowest product with the learned potential PET-MAD and D3(BJ), 4 runs (82 to 90 atoms): 126 to 267 s each on 16 vCPUs (AMD EPYC).", "r²SCAN+rVV10 relaxation of a molecule in VASP, with the learned potential PET-MAD choosing the steps, 6 runs (2 to 5 atoms): 81 to 220 s each on 8 vCPUs (AMD EPYC, Intel Xeon).", "r²SCAN+rVV10 single point of a molecule in VASP, after a rough start in RPBE, 6 runs (2 to 5 atoms): 93 to 151 s each on 8 vCPUs (AMD EPYC, Intel Xeon).", "r²SCAN+rVV10 relaxation in VASP, with the learned potential PET-MAD choosing the steps, 14 runs (81 to 90 atoms): 280 to 1,812 s each on 32 vCPUs (AMD EPYC, Intel Xeon).", "relaxations with the learned potential PET-MAD and D3(BJ) (84 atoms): 164 s on 8 vCPUs (AMD EPYC).", "search for the step's paths with the learned potential PET-MAD and D3(BJ) (90 atoms): 5,323 s on 16 vCPUs (AMD EPYC).", "starts for a second search with the learned potential PET-MAD and D3(BJ) (90 atoms): 396 s on 8 vCPUs (AMD EPYC).", "searches for saddles and their ends with a learned potential, and not DFT (90 atoms): 223 s on one shared H100.", "single points on a second search's paths with the learned potential PET-MAD and D3(BJ) (90 atoms): 102 s on 4 vCPUs (Intel Xeon).", "r²SCAN+rVV10 search for saddles and their ends in VASP, with the learned potential PET-MAD choosing the steps (90 atoms): 42,369 s on 32 vCPUs (Intel Xeon).", "first guesses at the step's saddles with the learned potential PET-MAD and D3(BJ) (86 atoms): 262 s on 16 vCPUs (AMD EPYC).", "relaxations with a learned potential, and not DFT (81 atoms): 11 s on one shared H100.", "checks of the proposed structures with the learned potential PET-MAD and D3(BJ) (86 atoms): 32 s on 8 vCPUs (AMD EPYC).", "rev-vdW-DF2 single point of a molecule in VASP, after a rough start in RPBE, 4 runs (2 to 5 atoms): 29 to 37 s each on 8 vCPUs (AMD EPYC, Intel Xeon).", "RPBE single point of a molecule in VASP, after a rough start in RPBE, 4 runs (2 to 5 atoms): 13 to 24 s each on 8 vCPUs (AMD EPYC, Intel Xeon).", "HSE06-D3(BJ) single point of a molecule in VASP, after a rough start in RPBE, 4 runs (2 to 5 atoms): 20 to 34 s each on 8 vCPUs (AMD EPYC, Intel Xeon).", "rev-vdW-DF2 single point in VASP, after a rough start in RPBE, 7 runs (81 to 90 atoms): 241 to 345 s each on 16 vCPUs (AMD EPYC, Intel Xeon).", "RPBE single point in VASP, after a rough start in RPBE, 7 runs (81 to 90 atoms): 176 to 248 s each on 16 vCPUs (AMD EPYC, Intel Xeon).", "HSE06-D3(BJ) single point in VASP, after a rough start in RPBE, 7 runs (81 to 90 atoms): 596 to 1,165 s each on 32 vCPUs (AMD EPYC, Intel Xeon).", "r²SCAN+rVV10 force constants by finite differences in VASP, 7 runs (81 to 90 atoms): 3,206 to 13,969 s each on 32 vCPUs (AMD EPYC, Intel Xeon).", "r²SCAN+rVV10 force constants by finite differences in VASP, 4 runs (2 to 5 atoms): 263 to 847 s each on 8 vCPUs (AMD EPYC, Intel Xeon)."]}